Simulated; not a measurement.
{"formula": "TaNi3", "space_group": "P2_1/m", "property": "relaxed structure and ground state", "method": {"name": "revPBE+D3", "program": "dft", "in_general": "The crystal is relaxed with density functional theory in a plane-wave PAW code, using revPBE+D3, with spin. That is revPBE, a GGA functional, with the D3(BJ) correction for dispersion forces. DFT starts from a learned potential's guess (PET-MAD or PET-OMat) where that lies near the starting structure, and from the starting structure too where the guess goes far. A few collinear magnetic orders are tried wherever a moment survives, and the relaxation keeps the starting symmetry unless such an order lowers it. All this is at 0 K, for perfectly ordered crystals, without zero-point energy, spin–orbit coupling or a Hubbard U."}, "values": {"volume_Å3_per_atom": 11.85, "density_g_per_cm3": 12.51, "formation_energy_eV_per_atom": -0.383, "band_gap_eV": 0.0, "magnetic_order": "none"}, "structure": {"cell": {"a": 4.482, "b": 5.053, "c": 8.524, "beta": 100.86}, "sites": [["Ta", "2e", 0.1122, 0.25, 0.378], ["Ta", "2e", 0.2899, 0.25, 0.8725], ["Ni", "2e", 0.7017, 0.25, 0.1262], ["Ni", "2e", 0.8664, 0.25, 0.6241], ["Ni", "4f", 0.2053, 0.0013, 0.1235], ["Ni", "4f", 0.3862, 0.5023, 0.6265]], "relaxed_in": "revPBE+D3", "starting_structure": "a calculated one from the Materials Project", "before_relaxation": {"space_group": "P2_1/m", "cell": {"a": 4.5, "b": 5.078, "c": 8.564, "beta": 100.88}, "sites": [["Ta", "2e", 0.1125, 0.25, 0.3782], ["Ta", "2e", 0.2895, 0.25, 0.8725], ["Ni", "2e", 0.7021, 0.25, 0.1266], ["Ni", "2e", 0.8658, 0.25, 0.6238], ["Ni", "4f", 0.2058, 0.0013, 0.1232], ["Ni", "4f", 0.3859, 0.5026, 0.6267]]}}, "notes_on_the_results": {"notes": ["Relaxed TaNi₃: space group P2_1/m, 16 atoms in the primitive cell, 11.85 Å³ per atom, 12.51 g/cm³", "Neighbours: Ta1 has 12 Ni at 2.53 to 2.61 Å [anticuboctahedron]. Ta2 has 12 Ni at 2.53 to 2.59 Å [cuboctahedron]. Ni1 has 4 Ta (2 at 2.53, 1 at 2.55 and 1 at 2.57 Å) and 8 Ni at 2.54 to 2.59 Å [cuboctahedron]. Ni2 has 8 Ni at 2.51 to 2.65 Å and 4 Ta (2 at 2.53, 1 at 2.55 and 1 at 2.56 Å) [anticuboctahedron]. Ni3 has 8 Ni at 2.51 to 2.59 Å and 4 Ta at 2.56 to 2.61 Å [cuboctahedron]. Ni4 has 8 Ni at 2.50 to 2.65 Å and 4 Ta (1 at 2.55, 1 at 2.56 and 2 at 2.58 Å) [anticuboctahedron]. The shortest Ta–Ta distance is 3.54 Å.", "Formation energy: −0.383 eV per atom, from bcc Ta (space group Im-3m) and ferromagnetic fcc Ni (space group Fm-3m).", "Magnetism: no moments. No lower state came from starting with parallel spins.", "Band gap (revPBE+D3): none, so it is a metal. The density of states at the Fermi level, averaged over about 0.1 eV, is 0.47 per eV per atom."]}, "run_times": {"this_calculation": ["revPBE+D3 single point, 2 runs (16 atoms): 9 s (168 k-points, light settings) and 16 s (48 k-points, spin-polarised) on 4 vCPUs (AMD EPYC).", "revPBE+D3 single point, 3 runs (16 atoms): from 10 s (168 k-points, spin-polarised, light settings) to 23 s (440 k-points) on 16 vCPUs, summing to 50 s.", "revPBE+D3 relaxation (16 atoms, 192 k-points, 5 steps): 20 s on 16 vCPUs (Intel Xeon).", "revPBE+D3 single point with band energies (16 atoms, 270 k-points, bands at 354 k-points): 27 s on 16 vCPUs (Intel Xeon).", "s-dftd3, D3 dispersion energies at several volumes (16 atoms): 1 s on 4 vCPUs (AMD EPYC).", "Together these used 28 vCPU-minutes."]}}